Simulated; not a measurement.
{"formula": "Hf2N2S", "space_group": "Immm", "property": "point defect", "of": {"defect": "F on S's site"}, "method": {"name": "r²SCAN supercell at one k-point, searched from several starting structures in PBEsol, corrected for its size, and set against HSE06's band edges", "program": "VASP 6.6.1, with our DFT code for the band edges and the permittivity, and pydefect 0.10.1 for the correction"}, "notes": ["Charges from +1 to −1 were calculated, in a supercell of 60 atoms whose images lie 10.7 Å apart. There, at one mean-value k-point, away from Γ, VASP relaxed twelve defect structures with PBEsol, and then, with r²SCAN, the best at each charge that the defect held. A relaxation stops, often at its first step in the second functional, once it is predicted to gain under 4 meV more in the first or 8 meV in the second, and that gain is counted. One that runs out of steps may have up to 50 meV left. The size correction (after Kumagai and Oba) uses a static permittivity of 11 to 45 by axis.", "The remaining notes are on the crystal's structure and ground state.", "A real form can lie above another if it is made at high pressure or temperature. DFT can also misrank two forms, as r²SCAN puts rutile above anatase, and hcp Co above bcc.", "The gap in r²SCAN is typically 20 to 30% too narrow, by our tests."], "caution": "Some of these results are doubtful; see the notes after them.", "values": {"host_band_gap_eV": 3.2, "stable_charges": [1, 0, -1], "transition_levels": [{"charges": "+1/0", "above_valence_band_eV": 2.45, "below_conduction_band_eV": 0.76}, {"charges": "0/-1", "above_valence_band_eV": 2.82, "below_conduction_band_eV": 0.38}], "formation_energy_with_fermi_level_at_valence_band_top_eV": {"+1": -0.61, "0": 1.83, "-1": 4.66}, "formation_energy_with_fermi_level_in_mid_gap_eV": 0.99, "growth_for_these_energies": {"favours_the_defect": "most", "chemical_potentials_from_elements_at_0_K_eV": {"F": -4.71, "S": -2.09}, "in_equilibrium_with": ["solid HfN from OQMD", "solid HfNF (structure by analogy)"]}, "unpaired_electrons": {"+1": 0, "0": 1, "-1": 0}, "capture_of_a_carrier": {"charge_before": 0, "captures": "hole", "zero_phonon_line_eV": 2.45, "relaxation_energy_eV": 0.77, "mean_phonon_energy_meV": 40, "huang_rhys_factor": 19.3, "classical_barrier_to_nonradiative_capture_eV": 0.91, "emission_peak_if_radiative_eV": 1.67, "emission_width_at_300_K_eV": 0.51}}, "structure": {"cell": {"a": 3.504, "b": 4.13, "c": 11.454}, "sites": [["Hf", "4i", 0, 0, 0.174], ["N", "4j", 0.5, 0, 0.2786], ["S", "2b", 0, 0.5, 0.5]], "relaxed_in": "r²SCAN", "starting_structure": "a calculated one from the Materials Project"}, "ground_state": {"method": "r²SCAN", "program": "our DFT code", "energy_above_hull_meV_per_atom": 44, "magnetic_order": "none"}, "notes_on_the_results": {"notes": ["Aligned by the mean electrostatic potential, HSE06's valence-band top lies 0.43 eV below r²SCAN's, and its conduction-band bottom 0.27 eV above r²SCAN's, whose gap is 2.51 eV with the supercell's settings. These values leave out spin–orbit coupling, which hardly changes the ground state's gap. Unless it is said below, a deep level stays put while those edges move, so its depth changes by that edge's shift.", "At a charge of +1, it has 2 Hf at 2.22 Å and 2 N at 3.15 Å, where S had 4 Hf at 2.65 Å and 2 N at 3.19 Å (of which 2 Hf are now 3.28 Å away), and lies 0.7 Å off the site. At a charge of 0, with one unpaired electron and 66% of the atoms' spin on two Hf, it has 2 Hf at 2.16 Å and 2 N at 3.14 Å, where S had 4 Hf at 2.65 Å and 2 N at 3.19 Å (of which 2 Hf are now 3.28 Å away), and lies 0.8 Å off the site. At a charge of −1, it has 2 Hf at 2.14 Å and 2 N at 3.14 Å, where S had 4 Hf at 2.65 Å and 2 N at 3.19 Å (of which 2 Hf are now 3.32 Å away), and lies 0.9 Å off the site.", "At a charge of 0 the defect can capture a hole from the valence-band top, which frees 2.45 eV. The atoms then move, by 3.8 amu^½ Å in mass-weighted distance, and give 0.77 eV to phonons, so the emission peaks at 1.67 eV. Of that relaxation, 0.19 eV is the correction for the cell's size, mostly for the ions' polarisation beyond it. The motion and its forces are only those within the cell. By the forces that set off that motion, the phonons' mean energy is 40 meV, and so the Huang–Rhys factor is 19. That makes the band 0.41 eV wide at half its height in the cold, and 0.51 eV at 300 K. The two states' parabolas cross 0.91 eV up, which is the classical barrier to capture without light. Any error in HSE06's gap passes into these energies. Stiff modes rule the phonons' mean energy, so the Huang–Rhys factor is a lower bound. In our tests in GaN, this method's emission peaks were 0.15 to 0.9 eV too low.", "F₂ and N₂ are taken as no richer than at 1000 K and 1 bar, and all else is at 0 K. With the Fermi level less than 0.61 eV above the valence-band top its energy is below zero, so it would form until it had pushed the Fermi level back.", "Only the nearest neighbours are listed, so longer bonds may be left out. HSE06 often makes so wide a gap too narrow, by a few tenths of an eV or, in the widest, by over 2 eV, so levels may lie further from one edge or both than is given, and one just inside the true gap may be missed. The edges' error also passes into the formation energies of charged states, and of those with a shallow or localised carrier.", "The remaining notes are on the crystal's structure and ground state.", "The crystal lies 44 meV per atom above another structure of this formula, one built by analogy with a form of Zr₂N₂S, in space group P6_3/mmc."], "on_the_method": {"known_error": "Twenty donors' levels were 0.15 eV from measured ones on average, but the seven deeper than 0.1 eV were 0.4 off and the worst 1.4; formation energies were 0.5 eV off for Schottky and Frenkel pairs, nearly all in halides, and a like calculation of neutral oxygen vacancies was 0.8 eV off."}}, "run_times": {"this_property": ["Our DFT code, r²SCAN single point (5 atoms, 144 k-points): 6 s on 4 vCPUs (AMD EPYC).", "Our DFT code, HSE06 single point with band energies (5 atoms, 144 k-points, bands at 3 k-points): 44 s on 16 vCPUs (AMD EPYC).", "Our DFT code, r²SCAN single point with band energies (5 atoms, 243 k-points, bands at 4 k-points): 6 s on 4 vCPUs (AMD EPYC).", "Our DFT code, r²SCAN DFPT Γ-point phonons, permittivity and Born charges with their ground state (5 atoms, 200 k-points, further k-points of its own for the field's response): 25 s on 16 vCPUs (AMD EPYC).", "pydefect, finite-size charge corrections, 18 runs: 2 to 5 s each on 4 vCPUs, summing to 52 s.", "Its runs, timed or not, include those on the perfect crystal, and any on an element, but not those behind its hull of competing phases."]}}